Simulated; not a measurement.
{"title": "Electromigration: the electrons' wind on W as it jumps into a vacancy of W5Si3", "method": "Plane-wave PAW DFT, at 570 eV with a Fermi–Dirac smearing of 0.1 eV and no spin–orbit coupling, in a cell of 128 sites at the cold lattice. r²SCAN relaxed this named jump's ends, from shaken starts, and its path, by a nudged elastic band of five images that also tried three routes to the side, and searched its start and top for lower electronic states. Other routes through the crystal weren't searched here. On a spline through that band, and with no further relaxation, 11 images (half of them by symmetry) gave self-consistent Hamiltonians on 4×4×4 k-points, which the program projected on s, p and d orbitals on 2×2×2. The highest energy is that of a parabola through the top three. The wind is from our own script, and not from that program. It sets each Hamiltonian into the infinite crystal, solves for the scattered waves at the Fermi level (broadened by 0.06 eV) to all orders, fills them as a current would with one relaxation time for all, and sums their work on the atom and its yielding neighbours. Between images it interpolates the Hamiltonians by a cubic, and takes more points of that wherever the force peaks. PBEsol, RPBE and LAK take the same path, scaled to each one's own volume of the crystal, and start from the same spin state. This is a jump in the bulk, whereas atoms in a thin line mostly move along its boundaries and faces. LAK's energies aren't given.", "our tests": "From cells of 64 sites to ones of 108 or 125, r²SCAN's K changed by 1 to 11% for the own atoms of Al, Cu and Mo, by 9 µΩ·cm (over half of a value near zero) for Rh's, and by 40% for Ni in NiAl. From about 100 sites to twice as many, it changed by 7% for that jump and by 4% for one of Al in CuAl2. Twice as many images changed it by 2% or less for Mn in Cu and Nb in Al3Nb, by 3 and 12 µΩ·cm (17% and nearly all, of values near zero) for Ir in IrAl and Rh in RhSi, and by 6 to 48% for Co in Cu, Rh, Ir, W and Co2Si, whose electronic state seems to switch on the way. A band of 11 images changed it by at most 5% in five crooked jumps, and twice the broadening raised Mo's by 11%. On unrelaxed jumps in PBEsol, a rough second route through the program's own linear response gave the force at the top within about 15% in Cu and Al and 35% in Mo. The single relaxation time is untested, and matters most where electrons and holes nearly cancel.", "lab check": "This method missed its lab check. Against 14 firmly measured effective charges times resistivities, nearly all in noble or simple metals, the main method had the wrong sign in 1 (sodium, whose cold cell distorted), and erred by a factor of 1.7 on average, with a wrong sign counted as tenfold. Against 14 less certain ones it had the wrong sign in 4, and the factor was 3.3. In transition metals its sign was wrong in 3 of 4. Most measurements include the direct force, and laboratories differ severalfold. We found none for Ru, Mo, Rh, Ir, W or a compound.", "host": {"formula": "W5Si3", "structure": "W5Si3 type", "space group": "I4/mcm (140)", "a, b and c in r²SCAN, Å": [9.617, 9.617, 4.944]}, "jump": {"sites": "from the W site 16k to another", "length, Å": 2.73, "in units of a, b and c": [-0.2, 0.2, 0.0], "its path, in r²SCAN": "With its copies this jump leads only among a few sites, so it carries no matter by itself."}, "result": {"about": "K is the current's work over the whole jump, divided by the jump's length, the charge e and the current density. It's negative where the atom is pushed along the electrons' flow, towards the anode, and K over the metal's resistivity is the wind's part of this jump's effective charge Z*. The field's direct force isn't in it. An element's measured Z* combines all the jumps that carry it through the crystal, and a solute's also has the flow of vacancies around it.", "the wind's coefficient K, in µΩ·cm, for a current along the jump": {"r²SCAN": -33, "PBEsol": -102, "RPBE": -96, "LAK": -28}, "K with the Fermi level 0.05 eV lower and higher, in r²SCAN": [7, -55], "direction": "The direction is uncertain, as a value lies within 20 µΩ·cm of zero or changes sign with the Fermi level. K's real sign may be the opposite, since this method often had the wrong sign against the few, uncertain measurements in transition metals.", "the size of its mean force at 10 MA/cm², in r²SCAN, eV/µm": 0.033, "the highest energy over the start, with no current, eV": {"r²SCAN": 3.1, "PBEsol": 2.97, "RPBE": 2.82}, "rates": {"about": "The common logarithm of (kT/h) exp(−E/kT), per second, for this jump once the vacancy is there, with the highest energy as E. The prefactor is assumed, so it may be a power of ten or two off. In our tests, larger cells changed such barriers by up to 7%, or by up to about 2.5 powers of ten at 105 °C.", "105 °C": {"r²SCAN": -28.4, "PBEsol": -26.7, "RPBE": -24.7}, "400 °C": {"r²SCAN": -10.1, "PBEsol": -9.1, "RPBE": -8.0}}}, "along the path, in r²SCAN": {"the atom's progress along the jump at each image, Å": [0.01, 0.19, 0.43, 0.73, 1.05, 1.37, 1.68, 2.0, 2.3, 2.54, 2.73], "energy at each image, eV": [0.0, 0.28, 1.07, 2.2, 2.93, 3.1, 2.93, 2.2, 1.07, 0.28, 0.0], "K in each stretch between images, µΩ·cm": [-206, -199, -191, -2, 313, 313, -2, -190, -198, -206], "its nearest atoms in r²SCAN, Å": {"at the start": ["1 Si at 2.51", "1 Si at 2.55", "1 Si at 2.58", "1 Si at 2.59", "1 Si at 2.76", "1 Si at 2.77", "2 W at 2.88", "1 W at 2.94", "1 W at 2.95"], "at the top": ["2 Si at 2.42", "1 W at 2.55", "1 Si at 2.79", "1 W at 2.83"]}, "the whole defect's resistivity, µΩ·cm per at.%": {"by our script, with Ziman's formula, along the jump": {"at the start": 41.4, "at the middle image": 74.7}}}, "series": ["The electrons' wind on the host atoms in conductors for wiring"], "structures, in r²SCAN": {"crystal": {"primitive vectors, Å": [[0.0, 0.0, -4.9441], [4.8084, -4.8084, -2.472], [-4.8084, -4.8084, 2.472]], "atoms, Å": ["Si 0 0 -3.7081", "Si 0 0 -1.236", "Si -1.6153 -6.4236 -2.472", "Si 1.6153 -6.4236 -4.9441", "Si -1.6153 -3.1931 0", "Si 1.6153 -3.1931 -2.472", "W -0.7242 -7.4662 0", "W 0.7242 -2.1505 -4.9441", "W 0 -4.8084 -1.236", "W 0 -4.8084 -3.7081", "W -2.6578 -4.0842 -2.472", "W 2.6578 -5.5325 -2.472", "W -0.7242 -2.1505 -2.472", "W -2.6578 -5.5325 0", "W 2.6578 -4.0842 -4.9441", "W 0.7242 -7.4662 -2.472"], "supercell, in primitive vectors": [[1, -2, 0], [1, 0, 2], [-2, 1, 1]]}, "the jump's two sites, Å": [[-0.7242, -7.4662, 0.0], [-2.6578, -5.5325, -0.0]], "the atom and its nearest at the start, from its first site": ["W 0.031 0.042 -0.001", "Si -2.442 -0.408 0.001", "Si 2.375 1.047 0.001", "Si 0.71 -2.126 -1.233", "Si 0.71 -2.126 1.233", "Si -0.912 1.065 2.389", "Si -0.912 1.065 -2.392", "W 1.461 0.003 -2.502", "W 1.46 0.003 2.501", "W 0.722 2.624 -1.235", "W 0.721 2.625 1.234", "W 2.859 -1.411 0", "W -1.437 -1.403 -2.459", "W -1.438 -1.403 2.459", "W -1.447 -2.841 0", "Si -0.974 4.09 -0.001", "W -3.385 0.512 -2.502", "W -3.385 0.512 2.502", "Si 0.718 -2.146 -3.705", "Si 0.717 -2.146 3.705"], "the atom and its nearest at the top, from its first site": ["W -0.874 1.06 0.38", "Si -2.562 -0.629 -0.036", "Si -0.881 1.053 2.805", "W 0.814 2.747 1.282", "Si -0.866 1.068 -2.406", "W 0.771 2.704 -1.228", "Si 2.204 0.961 -0.029", "Si -0.972 4.14 -0.029", "W -1.889 3.318 2.358", "W 1.385 0.045 2.359", "W -1.438 -1.425 2.387", "W -3.359 0.496 2.389", "Si 0.691 -2.077 1.186", "Si -4.011 2.624 1.186", "W -1.438 -1.415 -2.444", "W -3.348 0.496 -2.445", "Si -4.002 2.623 -1.221", "Si 0.69 -2.068 -1.221", "W 1.454 -0.018 -2.5", "W -1.952 3.388 -2.501"]}, "run_times": ["r²SCAN relaxation of the perfect crystal (16 atoms): 97 s on 8 vCPUs (Intel Xeon).", "r²SCAN relaxations and nudged elastic band in the DFT code (127 atoms): 9,262 s on 16 vCPUs (Intel Xeon 6975P-C).", "r²SCAN single points along a jump, with their models in local orbitals, in the DFT code (127 atoms): 4,883 s on 32 vCPUs (Intel Xeon).", "PBEsol stresses of the perfect crystal, for its volume, in the DFT code (16 atoms): 224 s on 8 vCPUs (Intel Xeon).", "PBEsol single points along a jump, with their models in local orbitals, in the DFT code (127 atoms): 1,642 s on 32 vCPUs (AMD EPYC).", "RPBE stresses of the perfect crystal, for its volume, in the DFT code (16 atoms): 224 s on 8 vCPUs (Intel Xeon).", "RPBE single points along a jump, with their models in local orbitals, in the DFT code (127 atoms): 2,167 s on 32 vCPUs (AMD EPYC).", "LAK stresses of the perfect crystal, for its volume, in the DFT code (16 atoms): 201 s on 8 vCPUs (AMD EPYC).", "LAK single points along a jump, with their models in local orbitals, in the DFT code (127 atoms): 3,028 s on 32 vCPUs (Intel Xeon).", "r²SCAN residual resistivity in the DFT code (127 atoms): 435 s on 16 vCPUs (AMD EPYC)."]}